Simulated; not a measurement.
{"material": "amorphous SiO₂/largely crystalline HfO₂ with an oxide layer of 50% Al and 50% La", "family": "dipole layers between amorphous silica and largely crystalline hafnia", "design": {"dopant": "Al", "codopant": "La", "share": 50}, "added_cations_1e14_per_cm2": {"Al": 3.63, "La": 3.63}, "method": "Learned potentials made this structure. NEP89 quenched the two films, and PET-MAD relaxed them, and then, with every mass set to 25 u, melted the middle of the stack at 5000 K, held it at 3200 K for 4.5 ps, cooled it to 1400 K in 9 ps and then to 100 K, and relaxed it. r²SCAN at 500 eV (PAW, Γ point, dipole correction) then relaxed it for up to 12 steps, towards 0.12 eV/Å. Atoms tagged 0 stayed where the potentials put them, and those tagged 2 moved as one body. The undoped stacks' and crystalline oxides' values were calculated beforehand in the DFT code, with the same PAW files. A threshold shift is the vacuum step of a blank, which is the same stack with a layer of HfO₂, less this stack's.", "check_against_measurements": "This method missed its check: for six elements, differences between mean shifts were 0.32 V off, where 0.25 was allowed and predicting no change gives 0.44. That supports a large change's direction, and not its size. The other quantities are unchecked. Measured with Al alone, in other stacks: +40 mV for each 10¹⁴/cm² (Suarez-Segovia et al., IEEE Electron Device Letters), and +0.12 V for 0.56 nm of its oxide (Zheng et al., IEEE Transactions on Electron Devices, 2022).", "limits": "There is no silicon channel, gate metal or fixed charge, and the layer was put at the interface by hand. The potentials have no explicit long-range electrostatics. PET-MAD's energies favour large dipoles more than r²SCAN's do, so it probably exaggerates differences between layers. The slab's free faces can set its gap. The melt's height is fixed by an assumed volume for each oxide, which the added thickness mostly repeats.", "note": "This is one small glass. Its step scatters from glass to glass by 0.6 to 1.2 V, depending on the layer, so only the mean of many is a prediction. A state's shares are as the DFT code divides it among the atoms, and another division would give other shares.", "zero_of_the_shifts": "The blank only adds HfO₂ to HfO₂, which should shift nothing, yet its vacuum step lies 0.26 ± 0.05 V from that of the stack with no layer, for an unknown cause. So the zero of these shifts is unsure by about that much, and those from the blank were mostly more negative than the measured ones.", "threshold_shift_of_all_cells_V": {"mean": -0.405, "standard_error": 0.08, "cells": 128, "mean_from_the_stack_with_no_layer": -0.14}, "r2SCAN": {"vacuum_step_hafnia_less_silica_eV": -2.183, "slab_gap_eV": 3.656, "highest_filled_state_shares": {"Si": 0.03, "O": 0.95, "Hf": 0.0, "Al": 0.01, "La": 0.01}, "lowest_empty_state_shares": {"Si": 0.0, "O": 0.39, "Hf": 0.61, "Al": 0.0, "La": 0.0}, "threshold_shift_V": 0.351, "largest_force_left_eV_per_angstrom": 0.448, "dopants": {"Al": {"effective_coordination_number": 4.62, "oxygen_bond_angstrom": 1.835, "share_of_its_oxygens_on_Si": 0.37, "share_of_its_oxygens_on_Hf": 0.74}, "La": {"effective_coordination_number": 5.4, "oxygen_bond_angstrom": 2.437, "share_of_its_oxygens_on_Si": 0.64, "share_of_its_oxygens_on_Hf": 0.5}}, "Si_O_Si_bridges": 39, "oxygens_on_one_Si": 18, "O_O_bonds": 0}, "structure_from_the_learned_potentials": {"cell_angstrom": [10.5, 10.5, 29.0], "elements": "Si O O O O Si O Si O O O O O O O O Si O O O O Si Si O Si Si Si Si O O O O O O O O O Si O O O Si Si O O O Si O Si Si Si Si O O Si O O O O O O O Si Si O O Si Si O Si O O Hf O O O Hf O O Hf O Hf Hf Hf O O O Hf Hf Hf O O O O O O O O O O O Hf O Hf Hf O O O Hf Hf O Hf O Hf O O O O O Hf Hf O O O O O Hf O O O O Hf Hf O Hf O O O O O O O Hf Hf Al O La O O O La Al O Al O O La La O O O Al O O", "tags": "11111001100110100000000001110111011111111100100110011011011010110000000121211111112121121212121212212222112111111121222221222111221221112222122211111111111111111111", "positions_angstrom": [[5.184, 1.619, 13.809], [7.27, 4.399, 11.593], [7.463, 9.843, 12.728], [1.467, 7.862, 11.638], [4.232, 0.544, 10.285], [8.188, 0.898, 6.834], [1.486, 5.811, 5.185], [4.726, 1.979, 10.969], [2.264, 5.452, 12.002], [5.612, 6.841, 7.182], [10.018, 4.666, 8.444], [8.057, 2.77, 9.792], [0.999, 1.615, 13.716], [2.063, 1.444, 7.805], [8.531, 8.855, 10.535], [3.98, 1.221, 5.856], [5.26, 0.381, 6.427], [0.76, 6.857, 7.5], [5.217, 0.581, 8.028], [10.128, 4.132, 5.938], [8.543, 2.496, 7.161], [6.962, 6.324, 7.98], [1.515, 7.2, 6.094], [6.756, 0.891, 6.022], [4.861, 9.972, 9.136], [2.316, 6.704, 10.937], [9.44, 2.191, 10.491], [10.185, 4.477, 16.688], [9.312, 0.175, 5.86], [3.61, 3.07, 11.567], [9.83, 3.49, 11.446], [3.931, 7.056, 10.736], [3.102, 7.544, 6.308], [0.912, 9.903, 15.382], [5.65, 1.535, 12.226], [6.129, 0.706, 14.73], [6.216, 9.392, 9.758], [3.42, 4.417, 12.509], [1.487, 10.497, 10.092], [10.374, 1.777, 9.239], [6.641, 5.278, 9.243], [3.712, 7.702, 14.619], [1.259, 4.335, 5.899], [4.125, 8.691, 8.443], [1.668, 5.956, 9.658], [7.865, 5.227, 7.115], [2.407, 1.551, 6.175], [10.158, 5.848, 15.926], [8.587, 3.849, 12.453], [0.943, 5.465, 8.322], [9.067, 4.085, 7.194], [7.711, 9.148, 9.174], [8.848, 4.996, 13.523], [0.387, 9.993, 7.724], [7.91, 8.47, 12.044], [3.479, 0.89, 18.085], [1.448, 0.438, 5.479], [9.397, 0.949, 11.587], [2.177, 7.348, 14.766], [7.754, 7.709, 8.413], [5.55, 2.962, 9.964], [8.077, 10.421, 8.179], [6.879, 3.885, 10.096], [4.946, 7.039, 12.026], [0.643, 8.482, 5.542], [5.111, 9.277, 6.103], [0.287, 9.986, 6.101], [4.492, 8.036, 6.986], [2.027, 2.975, 5.441], [0.948, 0.635, 8.726], [1.867, 4.512, 7.402], [4.789, 5.432, 12.561], [8.488, 9.564, 22.276], [8.012, 2.562, 13.23], [4.607, 9.557, 23.762], [6.569, 4.619, 18.912], [2.182, 2.444, 18.068], [8.696, 9.537, 20.195], [0.687, 9.641, 19.534], [2.314, 5.998, 18.494], [1.087, 7.488, 18.054], [4.724, 8.004, 19.774], [0.654, 0.803, 23.373], [7.402, 0.699, 16.215], [7.373, 0.815, 21.993], [3.75, 6.057, 20.1], [6.271, 7.334, 18.718], [5.905, 0.81, 23.387], [5.544, 7.748, 16.704], [3.245, 6.048, 22.282], [3.488, 9.527, 20.169], [1.798, 9.55, 23.801], [0.966, 5.91, 19.992], [4.608, 6.052, 23.764], [3.816, 7.526, 17.968], [1.8, 6.048, 23.801], [8.663, 2.68, 19.956], [7.053, 6.064, 23.815], [1.803, 2.549, 23.8], [0.631, 1.044, 17.675], [4.658, 4.308, 21.799], [0.656, 7.801, 23.378], [4.654, 0.805, 21.801], [0.655, 4.3, 23.377], [4.77, 4.087, 19.695], [8.869, 0.634, 14.818], [4.611, 2.56, 23.756], [9.961, 3.127, 15.917], [10.016, 0.75, 19.454], [10.28, 7.873, 19.652], [4.793, 6.564, 15.171], [4.64, 0.758, 19.69], [7.006, 6.317, 16.417], [10.212, 4.276, 19.739], [9.9, 0.815, 21.789], [5.922, 2.314, 19.528], [9.905, 7.809, 21.794], [4.658, 7.8, 21.804], [9.858, 9.564, 23.747], [5.904, 4.31, 23.389], [8.491, 6.064, 22.282], [4.207, 8.02, 13.096], [7.376, 7.812, 21.996], [7.054, 2.561, 23.809], [7.05, 9.561, 23.806], [0.76, 2.549, 19.668], [7.828, 6.148, 18.237], [5.988, 9.726, 19.478], [2.127, 0.8, 21.985], [9.859, 6.058, 23.755], [5.326, 3.151, 14.315], [8.489, 2.564, 22.278], [3.244, 9.551, 22.284], [9.136, 7.811, 12.848], [0.216, 1.247, 15.531], [0.99, 4.423, 17.782], [9.902, 4.312, 21.793], [2.131, 7.799, 21.992], [7.375, 4.317, 21.998], [2.127, 4.3, 21.987], [3.454, 2.532, 20.155], [9.861, 2.56, 23.749], [5.906, 7.808, 23.391], [3.243, 2.552, 22.279], [7.368, 2.975, 18.691], [8.834, 6.012, 20.116], [6.541, 4.929, 14.46], [4.145, 8.893, 15.674], [2.781, 3.997, 13.907], [8.798, 7.947, 18.265], [1.122, 10.14, 12.202], [2.497, 2.35, 14.342], [6.526, 7.437, 11.932], [7.646, 9.38, 18.67], [7.139, 2.445, 17.042], [8.528, 0.372, 18.068], [0.265, 6.447, 13.729], [2.096, 9.426, 17.139], [6.752, 9.37, 16.965], [2.122, 2.278, 16.059], [3.486, 4.235, 18.167], [8.259, 0.84, 13.063], [3.642, 1.148, 13.833], [9.044, 4.456, 17.96]]}, "structure_after_r2SCAN": {"cell_angstrom": [10.5, 10.5, 29.0], "elements": "Si O O O O Si O Si O O O O O O O O Si O O O O Si Si O Si Si Si Si O O O O O O O O O Si O O O Si Si O O O Si O Si Si Si Si O O Si O O O O O O O Si Si O O Si Si O Si O O Hf O O O Hf O O Hf O Hf Hf Hf O O O Hf Hf Hf O O O O O O O O O O O Hf O Hf Hf O O O Hf Hf O Hf O Hf O O O O O Hf Hf O O O O O Hf O O O O Hf Hf O Hf O O O O O O O Hf Hf Al O La O O O La Al O Al O O La La O O O Al O O", "tags": "11111001100110100000000001110111011111111100100110011011011010110000000121211111112121121212121212212222112111111121222221222111221221112222122211111111111111111111", "positions_angstrom": [[5.278, 1.53, 13.763], [7.447, 4.401, 11.617], [7.242, 9.769, 12.547], [1.302, 7.628, 11.815], [4.305, 0.532, 10.295], [8.188, 0.898, 6.834], [1.486, 5.811, 5.185], [4.797, 1.961, 10.931], [2.205, 5.236, 12.031], [5.612, 6.841, 7.182], [10.018, 4.666, 8.444], [8.085, 2.926, 9.654], [1.112, 0.948, 13.563], [2.063, 1.444, 7.805], [8.532, 8.776, 10.535], [3.98, 1.221, 5.856], [5.26, 0.381, 6.427], [0.76, 6.857, 7.5], [5.217, 0.581, 8.028], [10.128, 4.132, 5.938], [8.543, 2.496, 7.161], [6.962, 6.324, 7.98], [1.515, 7.2, 6.094], [6.756, 0.891, 6.022], [4.861, 9.972, 9.136], [2.189, 6.531, 11.048], [9.343, 2.179, 10.39], [10.198, 3.791, 16.64], [9.312, 0.175, 5.86], [3.572, 2.885, 11.508], [9.936, 3.345, 11.389], [3.784, 6.928, 10.749], [3.102, 7.544, 6.308], [0.587, 9.112, 15.338], [5.822, 1.638, 12.184], [6.471, 0.667, 14.428], [6.225, 9.369, 9.738], [3.328, 4.181, 12.486], [1.435, 10.41, 10.062], [10.332, 1.727, 9.204], [6.646, 5.358, 9.292], [3.73, 7.321, 14.633], [1.259, 4.335, 5.899], [4.125, 8.691, 8.443], [1.57, 5.914, 9.704], [7.865, 5.227, 7.115], [2.407, 1.551, 6.175], [9.737, 5.284, 16.272], [8.813, 3.812, 12.455], [0.943, 5.465, 8.322], [9.067, 4.085, 7.194], [7.714, 9.142, 9.156], [9.157, 4.99, 13.464], [0.387, 9.993, 7.724], [7.736, 8.383, 11.992], [3.64, 0.263, 17.909], [1.448, 0.438, 5.479], [8.984, 0.952, 11.411], [2.234, 6.935, 14.999], [7.754, 7.709, 8.413], [5.594, 3.041, 10.007], [8.077, 10.421, 8.179], [6.923, 3.968, 10.118], [4.844, 6.826, 11.979], [0.643, 8.482, 5.542], [5.111, 9.277, 6.103], [0.287, 9.986, 6.101], [4.492, 8.036, 6.986], [2.027, 2.975, 5.441], [0.948, 0.635, 8.726], [1.867, 4.512, 7.402], [4.731, 5.187, 12.45], [8.728, 8.894, 22.086], [8.112, 2.606, 13.293], [4.847, 8.887, 23.573], [6.759, 4.065, 18.715], [2.367, 1.816, 17.852], [8.889, 8.871, 19.989], [0.873, 8.994, 19.331], [2.527, 5.365, 18.328], [1.248, 6.818, 17.882], [5.005, 7.356, 19.596], [0.893, 0.132, 23.183], [7.564, 0.19, 16.047], [7.613, 0.145, 21.803], [3.995, 5.405, 19.919], [6.58, 6.778, 18.499], [6.144, 0.14, 23.197], [5.693, 7.254, 16.575], [3.485, 5.378, 22.092], [3.755, 8.873, 19.993], [2.038, 8.88, 23.611], [1.238, 5.236, 19.846], [4.847, 5.381, 23.574], [4.003, 6.921, 17.853], [2.039, 5.377, 23.611], [8.868, 1.976, 19.873], [7.292, 5.393, 23.625], [2.042, 1.878, 23.61], [0.802, 0.425, 17.488], [4.897, 3.637, 21.609], [0.895, 7.13, 23.188], [4.893, 0.135, 21.611], [0.894, 3.63, 23.187], [4.984, 3.461, 19.49], [8.948, 0.297, 14.572], [4.85, 1.889, 23.566], [10.123, 2.563, 15.681], [10.201, 0.12, 19.263], [10.442, 7.218, 19.452], [4.825, 6.168, 15.061], [4.85, 0.142, 19.493], [7.088, 5.845, 16.161], [10.438, 3.634, 19.591], [10.14, 0.144, 21.6], [6.145, 1.713, 19.38], [10.144, 7.138, 21.604], [4.897, 7.129, 21.614], [10.097, 8.893, 23.558], [6.144, 3.64, 23.199], [8.73, 5.393, 22.092], [4.113, 7.717, 13.121], [7.615, 7.141, 21.806], [7.293, 1.891, 23.619], [7.29, 8.891, 23.616], [0.974, 1.91, 19.47], [8.127, 5.515, 17.839], [6.199, 9.127, 19.219], [2.366, 0.13, 21.795], [10.098, 5.388, 23.565], [5.294, 2.983, 14.438], [8.728, 1.894, 22.088], [3.483, 8.881, 22.094], [8.981, 7.853, 12.878], [0.308, 0.626, 15.353], [1.092, 3.838, 17.583], [10.142, 3.642, 21.603], [2.371, 7.128, 21.802], [7.615, 3.647, 21.808], [2.367, 3.629, 21.797], [3.681, 1.887, 19.981], [10.101, 1.89, 23.56], [6.146, 7.137, 23.201], [3.483, 1.881, 22.089], [7.615, 2.425, 18.572], [9.095, 5.395, 19.846], [6.583, 4.689, 14.143], [4.256, 8.495, 15.664], [2.716, 3.577, 13.828], [9.018, 7.356, 18.007], [0.347, 9.762, 11.866], [2.53, 1.879, 14.134], [6.423, 7.281, 11.877], [7.849, 8.744, 18.429], [7.282, 1.831, 16.964], [8.748, -0.253, 17.855], [0.032, 6.737, 14.232], [2.177, 8.808, 17.031], [6.96, 8.827, 16.692], [2.211, 1.656, 15.86], [3.629, 3.593, 17.991], [7.901, 0.838, 13.018], [3.851, 0.847, 13.738], [9.122, 3.546, 17.928]]}, "run_times": ["melt and quench of 2 cells with the learned potential PET-MAD, 64 runs (164 atoms): 2,289 to 4,539 s each on 4 vCPUs (AMD EPYC, Intel Xeon).", "r²SCAN relaxation, 128 runs (164 atoms): 127 to 995 s each on 16 vCPUs (AMD EPYC, Intel Xeon).", "HSE06 single point, 4 runs (164 atoms): 463 to 758 s each on 16 vCPUs (AMD EPYC)."]}